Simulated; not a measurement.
{"formula": "Rb3Pm2HoTe6", "space_group": "C2/m", "property": "relaxed structure and formation energy", "method": {"name": "r²SCAN+rVV10", "program": "our DFT code"}, "notes": ["A learned potential took the relaxation's first steps, and DFT finished it. No distortion of lower symmetry was looked for, except any that an order of spins or orbitals brings, so the crystal may be unstable against one.", "The hull is built from a list of measured and predicted phases of these elements, in the same method. Most of those were relaxed by a learned potential and then loosely by DFT, which in a few left the potential's cell as it was.", "The density takes Pm's mass number as 145.", "A label such as Rb1 counts that element's sites, in the structure's order.", "The formation energy is relative to bcc Rb, double hcp Pm, hcp Ho (taken without spin, though weak 5d moments would lower that metal by about 20 meV per atom in r²SCAN with 4f frozen) and trigonal Te.", "Our list of phases has no other structure of this formula, so none was compared.", "Pm and Ho are calculated as trivalent, with their 4f electrons held in the core, so those moments and levels are left out. Their PAW files are pslibrary's, regenerated with an added f projector that was set by agreement with VASP.", "Holding 4f in the core leaves false steps in formation energy from one lanthanide to the next. The energy above the hull mostly cancels these steps. A frozen 4f shell overstates the lanthanides' contraction. In our r²SCAN tests against measured cells, insulators' volumes were typically 2% too large with Pr or Nd and 1 to 2% too small with Dy to Tm, against 0.5% too large with Y, La or Lu.", "Promethium has no stable isotope, so this crystal is radioactive.", "The gap in r²SCAN+rVV10 is typically 20 to 30% too narrow, by our tests."], "structure": {"cell": {"a": 7.865, "b": 13.622, "c": 8.839, "beta": 107.26}, "sites": [["Rb", "2a", 0, 0, 0], ["Rb", "4g", 0, 0.3309, 0], ["Pm", "4h", 0, 0.1663, 0.5], ["Ho", "2d", 0, 0.5, 0.5], ["Te", "4i", 0.2424, 0, 0.7054], ["Te", "8j", 0.2312, 0.3369, 0.7043]], "relaxed_in": "r²SCAN+rVV10", "before_relaxation": {"source": "a calculated one from the Alexandria database", "space_group": "C2/m", "cell": {"a": 7.943, "b": 13.757, "c": 8.965, "beta": 107.19}, "sites": [["Rb", "2a", 0, 0, 0], ["Rb", "4g", 0, 0.3315, 0], ["Pm", "4h", 0, 0.1664, 0.5], ["Ho", "2d", 0, 0.5, 0.5], ["Te", "4i", 0.241, 0, 0.7025], ["Te", "8j", 0.2305, 0.3366, 0.7018]]}}, "values": {"formation_energy_eV_per_atom": -1.659, "energy_above_hull_meV_per_atom": 2, "band_gap_eV": 1.55, "gap_is_direct": false, "least_direct_gap_eV": 2.12, "density_g_per_cm3": 5.42, "volume_Å3_per_atom": 37.68, "magnetic_order_without_4f_moments": "none", "dimensions_of_bonding": 3, "is_polar": false, "nearest_neighbours_Å": {"Ho–Te": 3.09, "Pm–Te": 3.16, "Rb–Te": 3.6}, "neighbours": {"Rb1": "6 Te (4 at 3.60 and 2 at 3.66 Å) [RbTe₆ octahedron, angles 76 to 104°]", "Rb2": "6 Te (2 at 3.60, 2 at 3.61 and 2 at 3.64 Å) [RbTe₆ octahedron, angles 76 to 103°]", "Pm": "6 Te at 3.16 Å [PmTe₆ octahedron, angles 86 to 93°]", "Ho": "6 Te (4 at 3.09 and 2 at 3.10 Å) [HoTe₆ octahedron]", "Te1": "1 Ho at 3.10 Å, 2 Pm at 3.16 Å and 3 Rb (2 at 3.61 and 1 at 3.66 Å)", "Te2": "1 Ho at 3.09 Å, 2 Pm at 3.16 Å and 3 Rb (2 at 3.60 and 1 at 3.64 Å)"}, "lowest_mixture_of_other_formulas": [{"formula": "RbPmTe2", "space_group": "R-3m", "share_of_atoms": 0.667, "formation_energy_eV_per_atom": -1.67, "structure_is_by_analogy": true}, {"formula": "RbHoTe2", "space_group": "R-3m", "share_of_atoms": 0.333, "formation_energy_eV_per_atom": -1.641, "structure_is_by_analogy": true}], "energy_above_that_mixture_meV_per_atom": 2}, "notes_on_the_results": {"notes": ["Through its 6 Te, Pm shares edges with 3 Pm and 3 Ho. Through its 6 Te, Ho shares edges with 6 Pm. That count leaves out Rb.", "No moments survive from a start with parallel spins.", "The band gap is indirect, from Γ to the zone-boundary point k = (0, 1, 0). The least direct gap lies at a point near k = (0, 0.83, 0). The calculation leaves out spin–orbit coupling, which may narrow its gap. In our tests on 257 tellurides, it took 0.2 eV off the gap in the median, and up to 0.6. Here k is in the reciprocal axes of the conventional cell.", "A further run with spin–orbit coupling gave no result, since in it the electrons did not reach self-consistency."], "on_the_method": {"known_error": "On compounds with a large volume per atom in our tests, it missed measured formation enthalpies by 0.06 eV per atom and volumes by 1.7% on average. Its competing phases and elements may have used any of our builds. Put on one zero, their energies agreed within 0.13 meV per atom in nine of ten, but about one magnetic run in fifty ended in another state."}}, "run_times": {"relaxation_and_ground_state": ["The learned potential PET-OMat, first guess at the structure, which DFT may not use (12 atoms): 9 s on 4 vCPUs (Intel Xeon).", "Our DFT code, r²SCAN+rVV10 single point (12 atoms, 3×3×3 k-mesh, spin-polarised): 27 s on 4 vCPUs (Intel Xeon).", "Our DFT code, r²SCAN+rVV10 relaxation, 2 runs (12 atoms): 16 s (100 k-points, 2 steps) and 19 s (3×3×3 k-mesh, 5 steps) on 16 vCPUs (Intel Xeon).", "Our DFT code, r²SCAN+rVV10 single point with band energies, 3 runs (12 atoms, 3×3×3 k-mesh): from 10 s (bands at 45 k-points) to 18 s (bands at 41 k-points) on 16 vCPUs (Intel Xeon), summing to 46 s."]}}